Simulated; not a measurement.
{"formula": "MgZn2P2", "space_group": "P-3m1", "property": "elastic stiffness", "method": {"name": "r²SCAN, from the stresses under strains of about 1% with the atoms relaxed, at 0 K", "program": "dft", "known_error": "In our tests of r²SCAN on semiconductors and insulators without moments, the bulk modulus was typically 6% from the measured one (167 crystals), and the shear modulus 4%, mostly too high (57)."}, "notes": ["The constants are the independent ones, in Voigt's notation, with x along a and y in the plane of a and b.", "The first three moduli are a polycrystal's, as Hill's means of Reuss's and Voigt's bounds, and they give the sound speeds and the Debye temperature. The hydrostatic bulk modulus is a single crystal's, in the limit of zero pressure. The minimum conductivity is Cahill's estimate of what vibrations alone would carry in the same solid fully disordered, at high temperature, and isn't the crystal's.", "An elastically stable crystal can still have unstable vibrations."], "structure": {"cell": {"a": 3.922, "c": 6.484}, "sites": [["Mg", "1a", 0, 0, 0], ["Zn", "2d", "1/3", "2/3", 0.3675], ["P", "2d", "1/3", "2/3", 0.7562]], "relaxed_in": "r²SCAN", "starting_structure": "a calculated one, made by putting other elements into a structure from the Materials Project or the Crystallography Open Database and relaxing it with the learned potential PET-OMat"}, "values": {"bulk_modulus_GPa": 80.0, "shear_modulus_GPa": 43.6, "young_modulus_GPa": 111, "poisson_ratio": 0.27, "elastically_stable": true, "elastic_constants_GPa": {"C11": 164, "C12": 54.5, "C13": 35.1, "C33": 146, "C44": 30.5, "C14": -8.1}, "density_g_per_cm3": 4.17, "hydrostatic_bulk_modulus_GPa": 79.5, "bulk_modulus_bounds_GPa": [79.5, 80.4], "shear_modulus_bounds_GPa": [40.8, 46.5], "universal_anisotropy_index": 0.71, "bulk_over_shear_modulus": 1.83, "young_moduli_along_x_y_z_GPa": [138, 138, 135], "linear_compressibilities_along_x_y_z_per_TPa": [3.77, 3.77, 5.04], "longitudinal_sound_speed_km_per_s": 5.75, "transverse_sound_speed_km_per_s": 3.23, "mean_sound_speed_km_per_s": 3.6, "debye_temperature_K": 414, "minimum_lattice_thermal_conductivity_W_per_m_K": 1.0}, "ground_state": {"method": "r²SCAN", "program": "dft", "energy_above_hull_meV_per_atom": 0, "magnetic_order": "none"}, "notes_on_the_results": {"notes": ["The remaining notes are on the crystal's structure and ground state.", "At its size, the gap in r²SCAN is typically 20 to 40% too narrow, by our tests, and can be under half the real one."]}, "run_times": {"this_property": ["r²SCAN relaxation in a fixed cell for the elastic constants, 4 runs (5 atoms, 243 k-points): from 7 s to 21 s (both of those: 3 steps) on 4 vCPUs, summing to 65 s."]}}